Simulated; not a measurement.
{"formula": "Ca5MnO6", "space_group": "C2/m", "property": "magnetocrystalline anisotropy and orbital moments", "method": {"name": "r²SCAN with spin–orbit coupling, in the projected form, by second variation", "program": "dft", "known_error": "On insulators with first-row d³ or high-spin d⁵ ions in our tests, it missed the measured anisotropy by up to 0.35 meV per magnetic atom. On eight of those in the DFT code, second variation missed by up to 0.13 meV, which was half of that crystal's measured value, and gave the wrong sign for one with a tiny anisotropy. r²SCAN has no unique form for spins that can tilt. On 60 random magnets with small cells, in the DFT code but with older PAW data and coarser k-meshes, the spin–orbit part in its multicollinear form, which we trust less, differed from the projected form's by a median of 21%, and had the other sign for 6. In the projected form, second variation came within 10% of self-consistent runs for 56 of the 58 of those that had both."}, "notes": ["The anisotropy is for 0 K, and includes the dipolar energy. We haven't tested the orbital moments against measurements.", "An element's sites are numbered as they come in the structure.", "The remaining notes are on the crystal's structure and ground state.", "In our tests on oxides of divalent Mn or Ni, the gap in r²SCAN with a U was mostly too narrow, by up to 1.8 eV.", "r²SCAN+U can choose the wrong magnetic order, or give one to a crystal that really has none."], "values": {"anisotropy_constant_MJ_per_m3": 0.0095, "anisotropy_energy_meV_per_magnetic_atom": 0.0094, "easy_axis": "[0.09 0 1]", "hard_axis": "b", "direction_is_clear_of_the_known_error": false, "orbital_moments_μB": {"spins along [0.09 0 1]": {"Mn": 0.002}, "spins along [1 −0.02 0.17]": {"Mn": 0.002}}}, "structure": {"cell": {"a": 17.358, "b": 3.354, "c": 5.802, "beta": 109.39}, "sites": [["Ca", "2a", 0, 0, 0], ["Ca", "4i", 0.1647, 0, 0.8299], ["Ca", "4i", 0.335, 0, 0.6657], ["Mn", "2d", 0, 0.5, 0.5], ["O", "4i", 0.0793, 0, 0.4197], ["O", "4i", 0.2491, 0, 0.2521], ["O", "4i", 0.418, 0, 0.0893]], "relaxed_in": "r²SCAN+U (U = 1.7 eV on Mn)", "starting_structure": "a calculated one from the Materials Project"}, "ground_state": {"method": "r²SCAN+U", "program": "dft", "energy_above_hull_meV_per_atom": 16, "magnetic_order": "antiferromagnetic"}, "notes_on_the_results": {"notes": ["In the calculated order, spins are opposed in all of the Mn–Mn pairs at 3.35 Å. The real crystal's pattern can be another.", "Spin–orbit coupling is added to the collinear state by second variation. In r²SCAN the spin moments within atomic spheres are Mn ±4.31, O3 ±0.04 μB. This calculation leaves out the U, so its moments and gap differ from the ground state's. Without spin–orbit coupling, and on a rough k-mesh, the gap is about 2.8 eV.", "The easiest direction comes out as [0.09 0 1]. Spins along [1 −0.02 0.17] cost 0.0094 meV per magnetic atom more, and along b, the hardest, 0.0850. The barrier between the first two is K = 0.0095 MJ/m³. K is less than semilocal functionals usually miss by in an insulator, so which direction is easier isn't settled. The order has less symmetry than the crystal, and this is for the domain whose spins are reversed by the shortest step along [110] and kept by that along [1 −1 0].", "In meV per magnetic atom, the energy along [1 −0.02 0.17] less that along [0.09 0 1] is made of +0.0021 from spin–orbit coupling in second variation and +0.0074 from the dipolar fields between the atoms (without a sample's shape). Half the change in each element's spin–orbit energy is Ca +0.0003, Mn +0.0029, O −0.0011. That splits what two elements cause together equally between them, and would add up to the first part if second order were exact.", "Orbital moments are means over a site's atoms, projected on orthogonalised (Löwdin) atomic orbitals, in second variation, and positive where parallel to the atom's spin.", "The dipolar part is summed over the spin density of the run without spin–orbit coupling. It leaves out each atom's field on itself, taking an atom to be all the points that lie nearest to it.", "In its projected form, r²SCAN sees the spin density only along the direction that is being tested, so a tilt of the spins away from that direction has no exchange field.", "The finest k-mesh has 288 points, with a smearing of 0.05 eV. The directions are compared by their free energies at that smearing. The PAW data and the cutoff, of 594 eV, are the defaults of the DFT code."]}, "run_times": {"this_property": ["r²SCAN single point (24 atoms, 36 k-points, spin-polarised): 60 s on 4 vCPUs (Intel Xeon).", "NumPy and SciPy, dipolar sum over the spin density: 26 s on 4 vCPUs (Intel Xeon).", "r²SCAN single point with force-theorem magnetic anisotropy, continued from the converged state (24 atoms, 36 k-points, 288-point k-mesh for the non-self-consistent bands, spin-polarised): 21 min on 4 vCPUs (Intel Xeon).", "Together these used 90 vCPU-minutes."]}}